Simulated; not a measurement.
{"formula": "Li3AsO4", "space_group": "Pmn2_1", "property": "effective masses", "method": {"name": "r²SCAN without spin–orbit coupling or phonons, as the bare bands' conductivity masses, averaged over each edge's carriers at 300 K", "program": "The DFT code and BoltzTraP2 26.3.1", "known_error": "We have no test on bands as narrow as its holes', whose masses depend strongly on the functional, and whose real carriers often hop as small polarons, while in our tests the electrons' masses of 12 semiconductors were 8% off HSE06's."}, "notes": ["A carrier's mass is the harmonic mean over directions.", "The distance to the next band is the least at one k-point, among the states within 0.1 eV of the edge.", "Coordinates of k are in the reciprocal axes of the conventional cell.", "The remaining notes are on the crystal's structure and ground state.", "The gap in r²SCAN is typically 20 to 30% too narrow, by our tests."], "values": {"electron_mass_mₑ": 0.6, "electron_masses_by_direction_mₑ": {"along c": 0.59, "along a": 0.6, "along b": 0.63}, "electron_density_of_states_mass_mₑ": 0.59, "effective_density_of_conduction_states_at_300_K_per_cm3": 1.1e+19, "conduction_bottom_at": "Γ", "distance_to_the_next_conduction_band_eV": 1.71, "hole_mass_mₑ": 4.7, "hole_masses_by_direction_mₑ": {"along a": 3.7, "along c": 5.2, "along b": 5.7}, "hole_density_of_states_mass_mₑ": 4.3, "effective_density_of_valence_states_at_300_K_per_cm3": 2.3e+20, "valence_top_at": "zone-boundary point k = (0, 0.5, 0)", "distance_to_the_next_valence_band_eV": 0.05}, "structure": {"cell": {"a": 6.25, "b": 5.366, "c": 4.943}, "sites": [["Li", "2a", 0, 0.1655, 0], ["Li", "4b", 0.2478, 0.331, 0.4999], ["As", "2a", 0, 0.8296, 0.4924], ["O", "2a", 0, 0.1285, 0.602], ["O", "2a", 0, 0.8245, 0.1498], ["O", "4b", 0.2219, 0.6804, 0.6047]], "relaxed_in": "r²SCAN", "starting_structure": "a calculated one from the Materials Project"}, "ground_state": {"method": "r²SCAN", "program": "dft", "energy_above_hull_meV_per_atom": 0, "magnetic_order": "none"}, "run_times": {"this_property": ["r²SCAN single point with band energies (16 atoms, 72 k-points, bands at 72 k-points): 19 s on 4 vCPUs (AMD EPYC).", "r²SCAN single point with band energies, 4 runs (16 atoms, 72 k-points): from 10 s (bands at 139 k-points) to 13 s (bands at 320 k-points) on 16 vCPUs (AMD EPYC), summing to 46 s.", "BoltzTraP2, band interpolation and Boltzmann transport (16 atoms, 7 bands, 452 irreducible k-points): 10 s on 4 vCPUs (AMD EPYC).", "Together these used 14 vCPU-minutes."]}}